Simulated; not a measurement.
{"formula": "Sr2MgGa3Sn4", "space_group": "P-4m2", "property": "orbital make-up of the electronic states", "method": {"name": "r²SCAN, with Löwdin's projections of the states", "program": "our DFT code", "known_error": "In our tests on 61 crystals, our DFT code and VASP agreed within 0.05 eV on a centre and 1 point on a share nine times in ten, but another choice of orbitals often changes a share by 10 to 60% of itself, and typically moves a centre by 0.1 eV, or by 0.3 for an early metal's d and 0.7 for a metal's p."}, "notes": ["Our DFT code projects the states on free atoms' orbitals, made orthogonal by Löwdin's method, and our own script averages over energy, so counts and shares are approximate.", "A shell's centre is the mean energy of the middle 80% of its filled states, over all its element's atoms, and its marks are the means around their 10% and 90% points. Its count includes its share of the bonds, so a formally empty shell has one too.", "Energies are from the Fermi level, and states are counted down to −17 eV. A shell may have gaps between its marks, so its centre is a mean and needn't be a level. Weight in a distant band can pull a mark far out, and the centre too.", "Densities of states are of both spins, and are converged to about 5%, except beside narrow peaks and in dips. Those at the Fermi level are averaged over about 0.1 eV, so beside a steep edge they take in its tail.", "The rest of the states lies in shells that aren't named, such as most elements' outer s, or in no orbital, as between the atoms. Most metals' empty p shells aren't projected on, so their neighbours' counts and shares take in part of that weight.", "The empty d shell of Sr is projected on for the shares, and not for the counts.", "The d shell of Sr is wide enough to take in part of the neighbours' states, so its weight at the Fermi level can be too high.", "These states are calculated without spin–orbit coupling, which would split Sn 5p.", "The remaining notes are on the crystal's structure and ground state.", "r²SCAN puts grey tin, the reference for Sn, about 0.1 eV per atom too far below white tin, the metal (against the real difference in Mehl et al., arXiv:2010.07168). So a metal's formation energy can be about 0.1 eV too high for each Sn atom, as our fit to measured intermetallics also finds, with a wide scatter. That changes its energy above the hull only where elemental Sn is a competing phase."], "values": {"filled_shells": {"Ga 4s": {"electrons_per_atom": 1.3, "centre_eV": -6.59, "lower_mark_eV": -9.9, "upper_mark_eV": -1.9}, "Ga 4p": {"electrons_per_atom": 2.3, "centre_eV": -3.79, "lower_mark_eV": -8.5, "upper_mark_eV": -1.0}, "Sn 5s": {"electrons_per_atom": 1.4, "centre_eV": -7.44, "lower_mark_eV": -10.0, "upper_mark_eV": -2.5}, "Sn 5p": {"electrons_per_atom": 3.1, "centre_eV": -2.9, "lower_mark_eV": -7.0, "upper_mark_eV": -0.7}}, "states_at_the_fermi_level_per_eV_per_atom": 0.29, "mean_states_per_eV_per_atom_in_ranges_from_the_fermi_level": {"−1.5 to 0 eV": 0.36, "−0.3 to 0 eV": 0.31, "0 to 0.3 eV": 0.31, "0 to 1.5 eV": 0.42}, "shares_at_the_fermi_level_percent": {"Sn 5p": 36, "Ga 4p": 19, "Ga 4s": 13, "Sr 4d": 12, "Sn 5s": 9, "the rest": 12}, "states_at_the_fermi_level_per_eV_per_atom_of_its_element": {"Sr 4d": 0.17, "Ga 4s": 0.12, "Ga 4p": 0.19, "Sn 5s": 0.066, "Sn 5p": 0.26}}, "structure": {"cell": {"a": 4.979, "c": 10.82}, "sites": [["Sr", "2g", 0, 0.5, 0.2537], ["Mg", "1a", 0, 0, 0], ["Ga", "1b", 0.5, 0.5, 0], ["Ga", "2g", 0, 0.5, 0.6201], ["Sn", "1c", 0.5, 0.5, 0.5], ["Sn", "1d", 0, 0, 0.5], ["Sn", "2g", 0, 0.5, 0.8672]], "relaxed_in": "r²SCAN", "starting_structure": "a calculated one from the Alexandria database"}, "ground_state": {"method": "r²SCAN", "program": "our DFT code", "energy_above_hull_meV_per_atom": 95, "magnetic_order": "none"}, "notes_on_the_results": {"notes": ["Within 1.5 eV of the Fermi level the density of states, per eV and atom and averaged over about 0.1 eV, is highest (0.63) at +1.45 eV. Within 1.5 eV of the Fermi level it is lowest (0.28) at +0.05 eV."]}, "run_times": {"this_property": ["Our DFT code, r²SCAN single point with density of states, 2 runs (10 atoms, 196 k-points, 1,014-point k-mesh for the density of states): 27 to 40 s each on 16 vCPUs.", "Of these, the runs added for the analysis of the shells (methods run: r²SCAN) used 11 vCPU-minutes.", "Of these, the runs added for the analysis of the Fermi level (methods run: r²SCAN) used 7.2 vCPU-minutes.", "A calculation may also rest on runs that weren't added for it."]}}